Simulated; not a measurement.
{"step": "CCHCC* → CCCC* + H*", "face": "RuAl(110)", "about": "Part of a network of reactions for the thermal atomic layer deposition of RuAl on itself. The slab was cut from the crystal at rev-vdW-DF2's lattice (a = 2.993 Å), and is 6.3 Å thick, with its lowest 50% of atoms held and Al and Ru outermost. In rev-vdW-DF2 its surface energy is 42% above that of the lowest face that was tried, (100), at chemical potentials midway between those of the film's equilibria with its two neighbouring solids. In rev-vdW-DF2's tests of this slab with Cl, CO and an adatom, a finer k-mesh than the energies' moved an energy of adsorption by up to 0.007 eV (0.4%), a wider cell (where the site was the same) by 0.01 eV (0.6%), and more held layers by 0.05 eV (2.7%), where the percentages are of those energies' mean size. The clean slab has no moment in rev-vdW-DF2, but r²SCAN+rVV10 has a magnetic state that is 1 meV an atom lower, which isn't used.", "method": "Plane-wave PAW DFT in our DFT code. rev-vdW-DF2 made the structures and vibrations, from starts that learned potentials proposed, and r²SCAN+rVV10, optB88-vdW and RPBE are single points on those structures. optB88-vdW is close kin to rev-vdW-DF2, so their agreement shows little, and RPBE has no dispersion, so it binds large fragments too weakly. A star marks what is adsorbed. Each fragment is alone in its cell on a clean face, where a film that grows is crowded and rough. Energies are electronic, with no zero-point energy unless they say so. The slab is Al32Ru32, with its lowest 32 atoms held, in a cell of 1.01 nm² by 22.5 Å, with a dipole correction. Its k-mesh is 2×2 shifted for structures and 3×3 for energies, which are extrapolated from a Gaussian smearing of 0.2 eV. Each energy had a search for lower electronic states. rev-vdW-DF2's also tested for a magnet, and the other methods have spin only where it found one. Wavenumbers are with the slab held still, so by the reduced mass the stretch of a bond to one of its atoms is too low, by up to about half where that atom is much the lighter. Reactants and products are each at their lowest found, and apart, from runs that aren't among those timed here. Atoms count as bonded within 1.22 times the sum of their covalent radii plus 0.1 Å, and hollows of different stacking aren't told apart.", "search": "The learned potential PET-MAD began 18 scans and 40 guesses with the bonds half made, and refined the lowest, which it also tried at 24 other places. Another learned potential climbed from 32 copies of the lowest tops. DFT tried 2 of the lowest paths, and a lower one may exist. Moves between sites and conformers are taken to be faster than the step. One calculator jumped between all these structures, which is the likely cause of any warning on its trajectory's energy.", "known_errors": ["Against 15 barriers of small molecules on Ru, Rh, Ir and NiAl, derived from measurements (three are those of functionals that match molecular beams, one of them RPBE), the mean absolute error was 0.41 eV (46% of the mean size) in rev-vdW-DF2, 0.50 (55%) in r²SCAN+rVV10, 0.35 (39%) in optB88-vdW and 0.16 (18%) in RPBE. On average rev-vdW-DF2 put the 7 from the gas 0.56 eV (77%) too low, the 5 splittings on the surface 0.29 eV (31%) too low and the 3 recombinations 0.28 eV (22%) too high. In rev-vdW-DF2, 29 differences between them of over 0.2 eV (0.87 on average) were 58% off, and 86% had the right sign. So rev-vdW-DF2 missed our pass mark (0.2 eV and 25%, with differences under 50% off and 85% right in sign). RPBE met it. Trends between faces are barely tested. No measured case had a halogen, a precursor or a large ligand, or was on Mo or a silicide.", "A random 162 steps were searched again on PET-MAD alone, about three times as hard and from another seed. In rev-vdW-DF2 its top was over 0.1 eV lower (about 14% of a typical barrier) in 24, and that much higher in 11. Only 10 of the lower ones were converged saddles that lead to the products, and those were at most 0.5 eV lower.", "As a test of the program alone, VASP made r²SCAN+rVV10 single points on the same structures for 1099 steps of smaller fragments without spin. Its barriers differed from our DFT code's by a mean 0.004 eV (0.6% of their mean size), and by at most 0.03."], "outcome": "The top is a saddle that was converged on DFT's forces, with a negative curvature along its mode. DFT relaxations from its two sides gave the structures before and after it. Those could stop at 0.05 eV/Å, so either may be a shelf and no true minimum.", "top_above_the_reactants_eV": {"rev-vdW-DF2": 1.1, "r²SCAN+rVV10": 1.08, "optB88-vdW": 1.15, "RPBE": 1.23, "range": "0.15 eV, 13% of their mean size (0.07 eV without RPBE)"}, "reaction_energy_eV": {"rev-vdW-DF2": 0.18, "r²SCAN+rVV10": 0.07, "optB88-vdW": 0.24, "RPBE": 0.33, "range": "0.26 eV, 127% of their mean size (0.17 eV without RPBE)", "signs": "agree"}, "rates": {"about": "By transition-state theory, at kT/h over the highest in free energy of the top and the two sides, with no tunnelling, diffusion or count of equivalent paths. Where two fragments meet, a constant is per site, and is to be multiplied by both coverages. The adsorbate's atoms vibrate harmonically on a rigid slab, with imaginary modes and those under 50 cm⁻¹ raised to that, which understates the entropy of what is loosely bound.", "°C": [200, 300, 400], "forward": {"rev-vdW-DF2_zero_point_change_to_the_top_eV": -0.15, "rev-vdW-DF2_prefactor_over_the_top_at_300_°C_per_s": "5.3e+12", "log10_rate_constant_per_s": {"rev-vdW-DF2": [2.6, 4.4, 5.7], "r²SCAN+rVV10": [2.8, 4.6, 5.8], "optB88-vdW": [2.0, 3.9, 5.3], "RPBE": [1.2, 3.2, 4.7], "range": [1.6, 1.4, 1.1], "range_without_RPBE": [0.8, 0.7, 0.5]}}, "backward": {"rev-vdW-DF2_zero_point_change_to_the_top_eV": -0.02, "rev-vdW-DF2_prefactor_over_the_top_at_300_°C_per_s": "7.8e+12", "log10_rate_constant_per_s": {"rev-vdW-DF2": [3.3, 5.0, 6.2], "r²SCAN+rVV10": [2.3, 4.2, 5.5], "optB88-vdW": [3.3, 5.0, 6.2], "RPBE": [3.5, 5.2, 6.4], "range": [1.2, 1.0, 0.9], "range_without_RPBE": [1.0, 0.8, 0.7]}}}, "in_rev-vdW-DF2": {"apart": {"CCHCC*": "C to 2 Al and 1 Ru (×2); C to 1 Ru; C to 1 Al and 2 Ru", "CCCC*": "C to 1 Al and 2 Ru (×2); C to 1 Al and 1 Ru (×2)", "H*": "H to 2 Ru"}, "along_the_path": {"before": {"eV_against_the_top_on_the_structures_mesh": -1.1, "parting_C3–H4_Å": 1.1, "bonded": "C to 1 Al and 2 Ru (×2); C to 2 Al and 1 Ru; C to 1 Ru"}, "top": {"eV_against_the_top_on_the_structures_mesh": 0.0, "parting_C3–H4_Å": 1.51, "bonded": "C to 1 Al and 2 Ru (×2); C to 2 Al and 1 Ru; C to 1 Al and 1 Ru; H to 1 Ru"}, "after": {"eV_against_the_top_on_the_structures_mesh": -0.8, "parting_C3–H4_Å": 2.8, "bonded": "C to 1 Al and 2 Ru (×2); C to 1 Al and 1 Ru (×2); H to 2 Ru"}}, "at_the_top": {"bonds_to_the_slab_Å": {"C1–Ru(s)": [2.0, 2.09], "C1–Al(s)": [2.1], "C2–Ru(s)": [2.17], "C2–Al(s)": [2.33, 2.52], "C3–Ru(s)": [2.22], "C3–Al(s)": [2.4], "H4–Ru(s)": [1.71], "C5–Ru(s)": [1.96, 2.14], "C5–Al(s)": [2.12]}, "own_bonds_Å": {"C1–C2": 1.35, "C2–C3": 1.42, "C3–C5": 1.37}, "bader_charge_e": -1.96, "bader_charges_e": {"C1": -0.65, "C2": -0.38, "C3": -0.23, "H4": -0.03, "C5": -0.66}, "work_function_eV": {"clean": 4.91, "with_it": 5.09}, "d_band_centre_of_the_bonded_atoms_when_clean_eV": -0.83, "largest_move_of_a_slab_atom_Å": 0.29, "wavenumbers_cm-1": "934i 277 296 332 345 427 466 478 493 587 709 898 1338 1448 1628", "structure_Å": "C1 0.00 0.00 1.29; C2 0.10 1.32 1.55; C3 -0.63 2.53 1.69; H4 -2.09 2.17 1.54; C5 -0.48 3.84 1.32; Al(s) -1.31 0.69 -0.19; Ru(s) 1.56 0.67 0.08; Ru(s) -0.23 -1.63 0.15; Al(s) 0.83 3.05 -0.14; Ru(s) -2.08 3.11 0.12; Ru(s) -0.25 5.38 0.13"}}, "run_times": ["a search for a fragment's poses with the learned potential PET-MAD (69 atoms): 364 s on 16 vCPUs (Intel Xeon).", "a search for a step's saddles with the learned potential PET-MAD (69 atoms): 525 s on 16 vCPUs (AMD EPYC).", "rev-vdW-DF2 search for a saddle and its ends in our DFT code, with the learned potential PET-MAD choosing the steps (69 atoms): 482 s on 16 vCPUs (Intel Xeon).", "rev-vdW-DF2 relaxation of a slab in our DFT code (64 atoms): 22 s on 16 vCPUs (AMD EPYC).", "rev-vdW-DF2 single point on a slab in our DFT code, with a search for lower electronic states, 3 runs (64 to 69 atoms): 40 to 566 s each on 16 vCPUs (AMD EPYC, Intel Xeon).", "r²SCAN+rVV10 single point on a slab in our DFT code, with a search for lower electronic states, 2 runs (64 to 69 atoms): 60 to 97 s each on 16 vCPUs (AMD EPYC).", "optB88-vdW single point on a slab in our DFT code, with a search for lower electronic states, 2 runs (64 to 69 atoms): 61 to 125 s each on 16 vCPUs (Intel Xeon).", "RPBE single point on a slab in our DFT code, with a search for lower electronic states, 2 runs (64 to 69 atoms): 22 to 24 s each on 16 vCPUs (AMD EPYC, Intel Xeon).", "searches for saddles and their ends with a learned potential, and not DFT (69 atoms): 16 s on one shared H100.", "rev-vdW-DF2 force constants of an adsorbate by finite differences in our DFT code (69 atoms): 292 s on 16 vCPUs (AMD EPYC)."]}